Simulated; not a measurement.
{"formula": "BiFeSbO6", "space_group": "P-3", "property": "lattice thermal conductivity", "of": {"temperature_K": 600}, "method": {"name": "the phonons' Boltzmann equation with three-phonon, four-phonon and isotope scattering but none by spins, and wave-like tunnelling between branches, on forces from r²SCAN+U", "program": "The DFT code, phono3py 4.13 and FourPhonon 1.3, with our own scripts for the force constants", "known_error": "In our test of r²SCAN near 300 K on 44 crystals that are bonded in three dimensions, it lay typically 13% above single crystals' measured values and 50% above polycrystals', and one in ten was off by a factor of 2. None of those was a metal or a magnet, or held hydrogen."}, "notes": ["The crystal is taken as perfectly ordered, and any mixing of its elements on one kind of site, as in a solid solution, would usually lower the conductivity, and greatly if their masses differ widely.", "The conductivity is a mean over directions, for the perfect lattice as it is at 0 K, whether or not that survives to this temperature.", "The forces are those of the antiferromagnetic state that was calculated, at 0 K. Heat that the spins carry is left out, and so is their scattering of phonons. That scattering would lower the lattice's part, above all where the spins are disordered. In our test at 300 K, MnF₂, MnO and MnTe, and NiO and Fe₂O₃ with a U, came out at 0.7 to 1.4 times their measured conductivities, but Cr₂O₃ at 3.4 times.", "The strongest bonds set the cubic forces' share, which says little of a loosely held atom.", "The carriers' medians are weighted by the heat that each mode carries, and that of the free path needn't be the product of the other two. These medians follow whichever modes still carry the heat, so more scattering can raise them.", "Branches are counted from the lowest at each wavevector.", "The phonons' mesh has 405 wavevectors, and a listed mode's share of the heat is that of all its equivalent wavevectors together. The modes nearest Γ also stand for the longer waves that the mesh misses, so their shares, and those of the lowest frequencies, depend on the mesh.", "Tunnelling between branches is in the conductivity, and is left out of the shares of the heat and of the medians.", "An element's sites are numbered in the order in which the structure lists them.", "The heat capacity and the diffusivity too are the vibrations' alone.", "Wavevectors q are in the reciprocal axes of the conventional cell.", "The vibrations are calculated without spin–orbit coupling, which can shift them with such heavy atoms.", "The remaining notes are on the crystal's structure and ground state.", "In our tests on oxides, the gap in r²SCAN with a U missed measured ones by 0.5 eV on average, and was about as often too wide as too narrow.", "r²SCAN+U can choose the wrong magnetic order, or give one to a crystal that really has none."], "caution": "Some of these results are doubtful; see the notes after them.", "structure": {"cell": {"a": 5.235, "c": 9.468}, "sites": [["Bi", "1a", 0, 0, 0], ["Bi", "1b", 0, 0, 0.5], ["Fe", "2d", "1/3", "2/3", 0.2473], ["Sb", "2d", "1/3", "2/3", 0.7577], ["O", "6g", 0.0029, 0.3696, 0.6465], ["O", "6g", 0.0058, 0.6591, 0.8735]], "relaxed_in": "r²SCAN+U (U = 2.5 eV on Fe)", "starting_structure": "a calculated one from the Alexandria database"}, "values": {"conductivity_W_per_m_K": 2.9, "conductivity_by_axis_W_per_m_K": {"a": 3.1, "b": 3.1, "c": 2.5}, "isotopically_pure_conductivity_W_per_m_K": 2.9, "conductivity_in_100_nm_grains_W_per_m_K": 2.2, "conductivity_by_axis_within_one_100_nm_grain_W_per_m_K": {"a": 2.4, "b": 2.4, "c": 2.0}, "frequency_below_which_heat_is_carried_in_100_nm_grains_cm-1": {"50%": 62, "90%": 236}, "percent_of_heat_by_the_lowest_three_branches_in_100_nm_grains": 64, "lattice_thermal_diffusivity_mm2_per_s": 0.93, "isochoric_heat_capacity_MJ_per_m3_K": 3.09, "heat_carriers": {"median_free_path_nm": 32, "median_speed_km_per_s": 2.8, "median_lifetime_ps": 8.8, "percent_of_heat_capacity_that_carries_half_the_heat": 0.44}, "frequency_below_which_heat_is_carried_cm-1": {"50%": 50, "90%": 195}, "percent_of_heat_by_frequency_cm-1": {"0 to 50": 49, "50 to 100": 30, "100 to 150": 7, "150 to 200": 4, "200 to 250": 3, "250 to 300": 2, "300 to 350": 1, "over 350": 4}, "percent_of_heat_by_branch": {"1": 31, "2": 19, "3": 23, "4": 3, "5": 3, "6": 2, "7 to 54": 18}, "modes_that_carry_the_most_heat": [{"branch": 3, "at": "q = (1/9, 0, 0)", "equivalent_wavevectors": 6, "frequency_cm-1": 49, "speed_km_per_s": 5.5, "lifetime_ps": 15, "percent_of_heat": 9.5}, {"branch": 1, "at": "q = (0, 1/9, 1/5)", "equivalent_wavevectors": 6, "frequency_cm-1": 31, "speed_km_per_s": 2.9, "lifetime_ps": 36, "percent_of_heat": 5.3}, {"branch": 1, "at": "q = (1/9, 0, 1/5)", "equivalent_wavevectors": 6, "frequency_cm-1": 30, "speed_km_per_s": 2.8, "lifetime_ps": 37, "percent_of_heat": 5.2}, {"branch": 1, "at": "q = (1/9, 0, 0)", "equivalent_wavevectors": 6, "frequency_cm-1": 24, "speed_km_per_s": 2.9, "lifetime_ps": 29, "percent_of_heat": 5.0}, {"branch": 3, "at": "q = (0, 0, 1/5)", "equivalent_wavevectors": 2, "frequency_cm-1": 36, "speed_km_per_s": 5.0, "lifetime_ps": 24, "percent_of_heat": 3.8}, {"branch": 2, "at": "q = (1/9, 0, 0)", "equivalent_wavevectors": 6, "frequency_cm-1": 30, "speed_km_per_s": 3.5, "lifetime_ps": 11, "percent_of_heat": 3.0}, {"branch": 3, "at": "q = (1/9, 0, 1/5)", "equivalent_wavevectors": 6, "frequency_cm-1": 62, "speed_km_per_s": 4.8, "lifetime_ps": 6.9, "percent_of_heat": 2.9}, {"branch": 3, "at": "q = (0, 1/9, 1/5)", "equivalent_wavevectors": 6, "frequency_cm-1": 62, "speed_km_per_s": 4.8, "lifetime_ps": 6.8, "percent_of_heat": 2.8}], "heat_capacity_weighted_anharmonic_linewidth_percent_of_frequency": 3.3, "cubic_forces_at_classical_thermal_displacements_percent_of_harmonic": 21, "four_phonon_percent_of_heat_carrying_phonons_scattering": 10, "tunnelling_percent_of_conductivity": 17}, "ground_state": {"method": "r²SCAN+U", "program": "dft", "energy_above_hull_meV_per_atom": 55, "magnetic_order": "antiferromagnetic"}, "notes_on_the_results": {"notes": ["The force constants were fitted to the forces in 40 randomly displaced supercells, without the long-range forces of Born charges, which couldn't be calculated.", "The conductivity would be 10% higher without four-phonon scattering, and 1% lower in the relaxation-time approximation.", "Our own correction for the longest sound waves, which phono3py's mesh samples poorly, gives 15% of the conductivity.", "The grains' walls are taken to scatter every phonon. The conductivity in grains includes 0.48 W/(m K) of tunnelling, which was calculated again with the walls' scattering added to the modes' widths. The values by axis within one grain include tunnelling.", "Tunnelling isn't calculated again for the mean values without four-phonon scattering and with one isotope of each element, but is held at 0.48 W/(m K).", "By the fitted force constants, the lowest optical mode at Γ is 86 cm⁻¹, moving the atoms mostly perpendicular to c, with 91% of its kinetic energy on Bi (74% on Bi2 and 17% on Bi1); and the lowest mode of the waves that double the cell, at A, is 55 cm⁻¹, moving the atoms mostly perpendicular to c, with 40% of its kinetic energy on Bi (40% on Bi1), 27% on Sb, 21% on O (13% on O2) and 12% on Fe. A mode can be low because its atoms are heavy, so these shares needn't show which atom is held most loosely.", "A separate calculation of its harmonic spectrum, by frozen waves, found no imaginary mode at its own wavevectors.", "The remaining notes are on the crystal's structure and ground state.", "The crystal's relaxation began in space group P-31c with 18 atoms in the primitive cell, and didn't keep that symmetry.", "Against the structure on which the magnetic orders were first compared, the lowest one's relaxation shifts atoms by up to 0.13 Å."]}, "run_times": {"this_property": ["Drawing of randomly displaced supercells: 3 s on 4 vCPUs (Intel Xeon).", "r²SCAN+U single point, 44 runs (spin-polarised): from 41 s (108 atoms, 4 k-points) to 11 min (180 atoms, 12 k-points) on 16 vCPUs, summing to 98 min.", "PBEsol+U single point, 2 runs (36 atoms, 36 k-points, spin-polarised): 57 to 80 s each on 4 vCPUs (Intel Xeon).", "PBEsol+U single point, 2 runs (spin-polarised): 38 s (18 atoms, 500 k-points) and 94 s (36 atoms, 300 k-points) on 16 vCPUs (Intel Xeon).", "PBEsol+U search for the lowest filling of the orbitals (36 atoms, 9 k-points, spin-polarised, light settings): 44 s on 4 vCPUs (Intel Xeon).", "PBEsol+U relaxation, 2 runs (36 atoms, spin-polarised): 61 s (98 k-points, 6 steps) and 1.8 min (48 k-points, 12 steps) on 16 vCPUs (Intel Xeon).", "PBEsol+U single point with band energies, 4 runs (18 atoms, 500 k-points, spin-polarised): from 21 s (bands at 21 k-points) to 2.4 min (bands at 441 k-points) on 16 vCPUs (Intel Xeon), summing to 4.3 min.", "phono3py and FourPhonon, phonon Boltzmann transport with three-phonon scattering and randomly sampled four-phonon processes, after a fit of force constants to given forces (18 atoms, 405 three-phonon q-points): 2.6 min on 16 vCPUs (AMD EPYC).", "Together these used 30 vCPU-hours."]}}